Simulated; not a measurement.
{"formula": "PdPtAu2", "space_group": "R3m", "property": "Bader charges", "method": {"name": "r²SCAN, with Bader's analysis of the density", "program": "our DFT code", "known_error": "In our tests on over 100 crystals, our DFT code's and VASP's mean charges of an element differed by 0.01 e in the median, and by about 0.3 e at most, in perchlorates, where our DFT code's match a calculation with all the electrons."}, "notes": ["A Bader charge is not an oxidation state: in a salt it's usually smaller, and in an alloy it also counts how the atoms share the space.", "Our own script averages the atoms' charges, and gives any maximum of the density on a bond between two like atoms of a non-metal or metalloid to those atoms.", "Electrons between the atoms, as in an electride, count as an atom's unless the density has a maximum there.", "The values leave out spin–orbit coupling."], "values": {"mean_charges_e": {"Pd": 0.04, "Pt": -0.07, "Au": 0.01}, "mean_basin_volumes_Å3": {"Pd": 15.4, "Pt": 16.7, "Au": 16.5}}, "structure": {"cell": {"a": 2.823, "c": 28.283}, "sites": [["Pd", "3a", 0, 0, 0], ["Pt", "3a", 0, 0, 0.1672], ["Au", "3a", 0, 0, 0.5844], ["Au", "3a", 0, 0, 0.7495]], "relaxed_in": "r²SCAN", "starting_structure": "a calculated one from the Alexandria database"}, "ground_state": {"method": "r²SCAN", "program": "our DFT code", "energy_above_hull_meV_per_atom": 67, "magnetic_order": "none"}, "run_times": {"this_property": ["Our DFT code, r²SCAN single point with Bader charges (4 atoms, 3,456 k-points): 46 s on 4 vCPUs (Intel Xeon)."]}}